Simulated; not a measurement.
{"material": "amorphous Ge₄₄Se₅₆", "family": "infrared chalcogenide glasses", "design": {"base": "Se", "second": "Ge", "second_percent": 44, "third": null, "third_percent": 0, "fourth": null, "fourth_percent": 0}, "nominal_atomic_percent": {"Ge": 44.0, "Se": 56.0}, "method": "One cell of this glass, which learned potentials quenched from the melt and DFT then relaxed. One cell's values scatter about the glass's. The melts were cooled under a load, which was chosen to bring six trial glasses near their measured densities. So fast a quench leaves more disorder than a real glass has, and the composition may really crystallise or unmix. VASP then calculated the cells in r²SCAN+rVV10 at one k-point, without spin. A cell counts as relaxed if no force is over 0.15 eV/Å. A learned potential proposes how the ions follow a strain or a field, and directions in which it slides are pinned. That can leave one cell's modulus a fifth too high. The moduli are Voigt's averages, an upper bound. Neighbours are counted within 0.4 Å of the sum of their covalent radii but not across four-membered rings, and their means are over the atoms. The mean bond length averages each kind of bond's median. The formation energy is from the elements' crystals and molecules, whose runs had their own cutoff and k-meshes, with no correction. The electrons' responses are plain r²SCAN's. The spectrum is of independent electrons on a finer mesh, with the empty bands raised by HSE06's shift. Tauc's line is fitted where α is 100,000 to 400,000 per cm. The index is at 1550 nm, from that spectrum alone. The index leaves out the defects' absorption, below the Tauc gap or under 0.25 eV in r²SCAN. A nearly gapless cell's index can be a fifth from the others'.", "check_against_measurements": {"summary": "Against measurements on chalcogenide films and glasses, this method's mean error, and its root-mean-square error in a change, were: density 3% low and 4% (32 cases, and 1 with no value); Young's modulus 14% low and 20% (32 cases); index 7% high and 11% (18 cases); dielectric constant κ 4% high and 24% (8 cases, and 2 with no value); Tauc gap 22% low and 29% (27 cases). Over amorphous materials of all sorts, they were 1% high and 2% for 50 bond lengths, and 1% high and 13% for 53 coordination numbers. Between like materials the Tauc gap did no better than predicting no change. There were too few cases to judge dielectric constant κ. No formation energy or thermal conductivity was compared.", "properties": {"density": {"bar": "met", "least_change_taken_as_resolved": "10%"}, "Young's modulus": {"bar": "missed, with an error in a change of 20%, against a bar of 13% and 44% for predicting no change", "least_change_taken_as_resolved": "22%"}, "refractive index": {"bar": "missed, with an error in a change of 11%, against a bar of 3.5% and 22% for predicting no change", "least_change_taken_as_resolved": "13%"}, "mean bond length": {"bar": "missed, with an error in a change of 2.7% among films, against a bar of 2% and 22% for predicting no change", "least_change_taken_as_resolved": "4%"}, "mean coordination number": {"bar": "missed, with an error in a change of 13% (15% among films), against a bar of 10% and 69% for predicting no change", "least_change_taken_as_resolved": "17%"}}, "failed": {"Tauc gap, between like materials": "an error in a change of 29%, against a bar of 9% and 24% for predicting no change"}}, "atoms_in_the_cell": {"Ge": 44, "Se": 56}, "density_g_per_cm3": 4.58, "youngs_modulus_gpa": 22.116, "mean_coordination": 2.88, "mean_bond_length_angstrom": 2.454, "formation_energy_ev_per_atom": -0.156, "bulk_modulus_gpa": 17.514, "shear_modulus_gpa": 8.575, "failures": [], "structure_from_the_learned_potential": {"cubic_cell_side_angstrom": 13.963, "positions_angstrom": {"Ge": [[6.873, 11.644, 11.334], [7.382, 10.099, 2.747], [0.911, 9.151, 5.886], [11.632, 13.046, 6.493], [1.905, 0.694, 10.621], [6.669, 3.584, 12.545], [11.021, 5.155, 1.127], [10.121, 2.793, 12.668], [3.337, 11.4, 11.129], [5.538, 6.769, 3.097], [2.443, 11.524, 7.839], [7.722, 1.731, 3.638], [2.8, 3.844, 9.749], [7.553, 0.397, 0.552], [5.793, 12.059, 3.276], [0.866, 3.206, 1.485], [13.276, 2.553, 6.867], [13.483, 9.858, 2.571], [7.198, 9.083, 5.097], [9.683, 11.161, 8.508], [4.059, 13.022, 1.701], [10.764, 9.912, 0.668], [6.888, 13.035, 7.136], [9.904, 11.218, 2.755], [12.794, 2.175, 13.052], [6.535, 3.593, 9.665], [5.178, 2.616, 6.669], [9.471, 5.378, 10.743], [2.336, 11.307, 0.809], [12.814, 13.591, 9.762], [3.515, 5.631, 0.34], [13.902, 5.986, 7.27], [8.621, 8.815, 8.341], [9.626, 8.829, 11.868], [3.141, 10.039, 2.845], [7.966, 4.389, 6.155], [10.113, 12.911, 12.344], [11.04, 3.165, 3.891], [12.628, 13.064, 3.973], [4.0, 7.928, 12.298], [4.375, 2.091, 0.741], [8.917, 6.031, 4.413], [1.757, 3.007, 7.493], [2.188, 8.108, 9.163]], "Se": [[3.969, 1.711, 10.26], [10.593, 3.375, 10.328], [6.284, 13.886, 4.813], [12.104, 11.413, 8.314], [7.586, 9.204, 10.688], [9.439, 8.182, 5.283], [0.142, 11.978, 1.798], [1.887, 12.928, 12.279], [1.646, 4.972, 6.015], [8.84, 12.85, 10.069], [8.667, 5.064, 12.99], [4.303, 7.504, 9.994], [13.122, 2.146, 4.452], [6.097, 3.539, 4.627], [11.323, 5.542, 3.805], [12.042, 4.547, 7.403], [13.261, 4.529, 13.863], [4.866, 12.208, 9.598], [1.091, 13.687, 8.55], [4.739, 4.525, 8.092], [12.922, 7.936, 6.331], [5.532, 6.403, 13.294], [7.053, 1.658, 7.774], [3.163, 1.473, 6.235], [2.926, 8.486, 6.938], [5.125, 0.024, 13.624], [6.277, 3.392, 1.078], [4.604, 10.203, 12.791], [7.701, 5.75, 9.275], [5.739, 7.127, 5.387], [4.986, 8.794, 1.903], [1.354, 8.459, 3.565], [1.439, 10.201, 10.087], [6.643, 9.907, 7.28], [10.985, 7.219, 10.776], [0.255, 1.016, 0.649], [0.147, 2.274, 10.845], [7.722, 6.24, 2.279], [11.853, 10.465, 4.223], [9.236, 12.323, 6.396], [3.578, 5.43, 2.703], [2.771, 3.469, 13.493], [10.538, 13.521, 2.71], [0.713, 11.446, 6.0], [12.584, 8.337, 1.042], [4.078, 11.131, 4.733], [8.313, 12.062, 13.835], [1.987, 7.212, 13.346], [9.46, 2.385, 5.508], [3.37, 1.202, 2.665], [10.399, 2.781, 1.647], [8.996, 8.385, 0.115], [11.62, 1.054, 7.998], [11.272, 10.607, 12.214], [8.034, 1.396, 12.26], [0.503, 6.502, 9.544]]}}, "structure_relaxed_by_dft": {"cubic_cell_side_angstrom": 14.03, "positions_angstrom": {"Ge": [[6.906, 11.938, 11.33], [7.471, 10.05, 2.629], [1.114, 9.231, 6.04], [11.815, 13.168, 6.478], [1.823, 0.678, 10.629], [6.22, 4.106, 12.641], [10.76, 4.717, 0.625], [10.31, 2.961, 12.742], [3.272, 11.376, 11.199], [5.605, 6.78, 3.162], [1.58, 11.415, 8.48], [7.721, 1.639, 3.755], [2.76, 3.871, 9.722], [7.593, 0.503, 0.436], [5.988, 12.077, 3.232], [0.739, 3.187, 1.428], [13.239, 2.623, 6.895], [13.774, 9.919, 2.666], [7.317, 9.158, 5.059], [10.007, 11.24, 8.577], [4.272, 12.97, 1.536], [10.989, 10.032, 0.701], [7.272, 12.837, 7.219], [10.118, 11.165, 2.928], [12.746, 2.152, 13.006], [6.535, 3.865, 9.536], [5.055, 2.663, 6.707], [9.427, 5.529, 10.621], [2.565, 11.189, 0.666], [12.744, 13.751, 9.774], [3.414, 5.621, 0.565], [13.982, 6.059, 7.29], [8.733, 8.977, 8.487], [9.792, 8.978, 11.911], [3.292, 10.057, 2.803], [7.783, 4.451, 6.055], [10.177, 13.179, 12.315], [10.964, 3.224, 3.921], [12.821, 13.216, 4.011], [3.632, 8.163, 12.612], [4.455, 2.07, 0.809], [8.952, 6.042, 4.431], [1.66, 3.066, 7.471], [2.293, 7.858, 9.542]], "Se": [[3.882, 1.663, 10.267], [10.751, 3.574, 10.46], [6.394, 13.775, 4.97], [12.402, 11.509, 8.22], [7.72, 9.455, 10.807], [9.498, 8.189, 5.376], [0.487, 11.966, 1.821], [1.723, 12.948, 12.225], [1.576, 5.012, 5.961], [9.399, 13.172, 9.894], [8.287, 5.538, 12.691], [4.254, 6.998, 10.436], [13.04, 2.171, 4.486], [5.952, 3.373, 4.565], [11.24, 5.563, 3.794], [12.08, 4.656, 7.441], [13.239, 4.42, 13.78], [4.018, 11.929, 9.075], [0.932, 13.886, 8.518], [4.607, 4.646, 8.025], [13.106, 8.073, 6.379], [5.449, 6.325, 13.634], [6.776, 1.764, 8.057], [3.04, 1.542, 6.184], [2.968, 8.573, 7.365], [5.157, 0.141, 13.545], [6.445, 3.241, 1.117], [5.026, 10.844, 12.687], [8.096, 5.672, 8.692], [5.765, 7.287, 5.445], [5.129, 8.761, 1.87], [1.549, 8.5, 3.691], [1.621, 9.526, 11.187], [6.794, 10.211, 7.229], [10.975, 7.384, 10.606], [0.012, 0.997, 0.593], [14.013, 2.209, 10.837], [7.776, 6.328, 2.319], [12.161, 10.576, 4.323], [9.548, 12.149, 6.295], [3.671, 5.395, 2.924], [2.824, 3.437, 13.68], [10.59, 13.515, 2.934], [1.117, 11.562, 5.986], [12.76, 8.441, 1.172], [4.167, 11.278, 4.633], [8.179, 12.109, 13.496], [1.7, 6.961, 13.849], [9.384, 2.493, 5.596], [3.429, 0.975, 2.616], [10.333, 2.536, 1.767], [9.333, 8.375, 0.086], [11.564, 1.135, 7.973], [11.436, 10.689, 12.308], [8.439, 1.469, 12.292], [0.446, 6.365, 9.604]]}}, "run_times": ["melt and quench on a learned NEP in LAMMPS, and an anneal on PET-MAD-S 1.6, 6 runs (100 atoms): 723 to 1,231 s each on 4 vCPUs (AMD EPYC, Intel Xeon).", "r²SCAN+rVV10 relaxation in VASP, 6 runs (100 atoms): 414 to 1,139 s each on 16 vCPUs (AMD EPYC, Intel Xeon).", "r²SCAN response to a field in VASP, 4 runs (100 atoms): 1,394 to 2,604 s each on 16 vCPUs (AMD EPYC, Intel Xeon).", "r²SCAN+rVV10 force constants in VASP, 4 runs (100 atoms): 352 to 466 s each on 16 vCPUs (Intel Xeon).", "r²SCAN+rVV10 elastic constants in VASP, 6 runs (100 atoms): 584 to 890 s each on 16 vCPUs (AMD EPYC, Intel Xeon).", "HSE06 levels in VASP, 4 runs (100 atoms): 144 to 190 s each on 16 vCPUs (AMD EPYC, Intel Xeon).", "r²SCAN optical spectrum in VASP, 4 runs (100 atoms): 378 to 600 s each on 16 vCPUs (AMD EPYC, Intel Xeon)."]}